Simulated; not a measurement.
{"property": "core-level binding energies and their shifts (XPS)", "surface": "TiN(111), with a full layer of NH in the places of the next N", "species": "O3 (ozone), adsorbed whole. 3 of its O are each bonded to 1 Ti of the surface. Within the slab 3 Ti–N bonds opened.", "structure_from": "r²SCAN+rVV10 in our DFT code relaxed it, after a search with a learned potential. It's the lowest structure found in which the adsorbate stays whole, but the search also met a lower product of a reaction. In that functional it lies at -3.21 eV from the clean slab and the free adsorbate.", "series": ["Core levels after adsorption of oxidants on TiN(111), with a full layer of NH in the places of the next N, changing the oxidant", "Core levels after adsorption of O3 on NHx-ended nitrides, changing the nitride", "Core levels after adsorption of O3 on TiN(111), changing how the surface is ended"], "slab": "The slab was cut from the bulk crystal, with 7 atomic layers, of which 4 are Ti. The lowest 3 are held at the bulk's places. A held layer of O covers its back. Here its cell has 48 Ti, 48 N, 12 H and 15 O in all, on 0.93 nm², which makes 1.08 of the added species per nm². The full, ordered layer is an idealised ending.", "definition": "A binding energy is the energy that takes one electron out of that atom's core shell, with the other electrons relaxed and the nuclei held, as in the main line of an X-ray photoelectron spectrum (XPS). It counts from the Fermi level. For a shift from a gas, the clean face's work function is added. A shift is this line less the other, so that a positive one is a higher binding energy. Its initial-state part is the change in the depth of the shell's Kohn–Sham level without a hole, and its final-state part is the rest, which is negative where the hole is better screened. Satellites, multiplets and vibrations are left out.", "method": "Plane-wave PAW DFT in VASP 6.6.1, in r²SCAN, RPBE and PBEsol, all on that one structure, with a cutoff of 450 eV, real-space projectors, Gaussian smearing of 0.15 eV, a shifted 3×3 mesh, and the Coulomb kernel cut off across the vacuum. The PAW files are Ti_sv, N_GW, H and O. Each energy is the difference of two self-consistent total energies, with and without the hole (ΔSCF). The hole is spherical and has no spin, and the rest of the core is frozen. The runs have no spin. The electron goes to the Fermi level. Our own classical correction, for a charge and its mirror image with the calculated dipole, takes out the repulsion of the hole's periodic images. Charges are Bader's, from critic2, and count the hole's own. They're only a rough guide to a shift, since a hole makes its atom's basin swell, and the border between two atoms of one element moves easily. So a species' gain of Bader electrons overstates what the hole draws from the slab, most of all where its atom is bonded to the surface. A bond here is a distance within about 0.4 Å of the sum of two covalent radii.", "scale": "The calculation gives only differences, so each functional is made to match one measured line of each element, which no shift depends on: O 1s at 539.9 eV in H2O gas (as given by Ozaki et al., 2016); Ti 2p3/2 at 453.8 eV from the Fermi level in titanium (as given by the X-Ray Data Booklet); N 1s at 405.52 eV in NH3 gas (as given by Jana and Herbert, 2023).", "known_errors": "Our lab check was on faces of metals, clean and with atoms or small molecules. r²SCAN missed 19 measured shifts of the substrate's own top atoms by 0.07 eV on average, or 20% of their mean size (RPBE by 0.06 eV and PBEsol by 0.06 eV), and by 0.1 at most, and had the right sign in 15 of the 15 of 0.2 eV or more. It missed 34 binding energies by 0.20 eV on average, or 0.05% (RPBE by 0.26 eV and PBEsol by 0.27 eV), and by 0.7 at most. In a change of those from one species or surface to another it missed by 0.29 eV, or 23% of the changes' mean size. That met our own marks. It had no case like this one, with such a species on this sort of substrate, so these values' errors may be larger. The scale of Ti is set in a metallic crystal, and carries over to other materials less well. On such scales r²SCAN's binding energies of gases were off from measurements by -0.1 to +0.1 eV for Sn, -1.2 to -0.3 eV for Ti, -1.1 to -0.3 eV for Cr, +0.3 to +0.4 eV for Fe and +0.2 to +0.9 eV for Co (at most 0.3%), and no other element was tested. A distance between such a line and another element's has that error too, and shifts between like compounds should be surer. On the molecules by which we chose the PAW files, r²SCAN's shifts differed on average from those of all-electron PySCF, whose whole core relaxes, by 0.03 eV for O (2%; 8 molecules; 0.05 eV in the final-state part alone), 0.09 eV for Ti (3%; 3 molecules; 0.10 eV in the final-state part alone) and 0.04 eV for N (1%; 8 molecules; 0.02 eV in the final-state part alone). In tests on Al, Cu or Ru, a line moved by 0.02 eV on average and 0.07 at most with the holes twice as far apart, at the same coverage (6 holes, in PBEsol); by 0.01 eV on average and 0.02 at most with a finer k-mesh (6 holes, in PBEsol); by 0.04 eV on average and 0.14 at most with a cutoff of 600 eV and exact projectors (6 holes, in r²SCAN). At the top of a tall species the holes' distance moved one by 0.11 eV. No thicker slab of a metal was tested. No shift of a surface species from a free molecule was checked against measurements, and such a one also has the error of the face's vacuum level. The lines are for this coverage, and include the field of the species in the other cells. In three PBEsol tests outside metals, a quarter of the coverage moved a line by 0.14 to 0.37 eV, or 14 to 27% of the species' change to the vacuum level. A line also depends on its structure: bonds 0.02 Å shorter moved one molecule's Hf 4f by 0.22 eV.", "substrate": {"about": "Its own lines are of a hole in a supercell of 128 atoms of the bulk crystal, at the slab's calculated lattice. The scales' crystals have lattices of their own, so even a pure metal's line can differ a little from the one that sets its scale.", "binding_energy_eV": {"Ti 2p3/2": {"r²SCAN": 454.73, "RPBE": 454.75, "PBEsol": 454.76}, "N 1s": {"r²SCAN": 397.22, "RPBE": 397.22, "PBEsol": 397.43}}, "clean_face's_work_function_eV": {"r²SCAN": 2.43, "RPBE": 2.39, "PBEsol": 2.54}, "work_function_with_the_species_in_r²SCAN_eV": 4.16}, "lines": [{"line": "O 1s", "atom": "O1", "which_is": "O in O3, bonded to O, and to Ti of the surface", "atoms_like_it_with_itself": 2, "bond_lengths_ang": {"O": [1.45], "surface Ti": [1.95]}, "height_over_the_clean_face's_outermost_heavy_atom_ang": 2.5, "binding_energy_eV": {"r²SCAN": 531.24, "RPBE": 531.11, "PBEsol": 531.25}, "shifts": [{"from": "free O3's O bonded to O", "eV": {"r²SCAN": -8.07, "RPBE": -8.08, "PBEsol": -7.98}, "initial-state_part_in_r²SCAN_eV": -4.07, "final-state_part_in_r²SCAN_eV": -4.0}], "in_r²SCAN": {"bader_charge_without_and_with_the_hole_e": [-0.53, -0.41], "species'_gain_of_bader_electrons_with_the_hole": 0.79, "correction_for_the_hole's_images_already_included_eV": -0.02}}, {"line": "O 1s", "atom": "O2", "which_is": "O in O3, bonded to 2 O, and to Ti of the surface", "atoms_like_it_with_itself": 1, "bond_lengths_ang": {"O": [1.45, 1.45], "surface Ti": [2.01]}, "height_over_the_clean_face's_outermost_heavy_atom_ang": 2.8, "binding_energy_eV": {"r²SCAN": 534.06, "RPBE": 533.96, "PBEsol": 534.12}, "shifts": [{"from": "free O3's O bonded to 2 O", "eV": {"r²SCAN": -10.8, "RPBE": -10.68, "PBEsol": -10.59}, "initial-state_part_in_r²SCAN_eV": -6.23, "final-state_part_in_r²SCAN_eV": -4.57}], "in_r²SCAN": {"bader_charge_without_and_with_the_hole_e": [-0.16, -0.13], "species'_gain_of_bader_electrons_with_the_hole": 0.84, "correction_for_the_hole's_images_already_included_eV": -0.01}}, {"line": "Ti 2p3/2", "atom": "Ti3", "which_is": "surface Ti bonded to 3 N, and to 3 O of the species", "atoms_like_it_with_itself": 1, "bond_lengths_ang": {"N": [1.94, 2.03, 2.04], "species O": [1.95, 1.95, 2.01]}, "height_over_the_clean_face's_outermost_heavy_atom_ang": 1.0, "binding_energy_eV": {"r²SCAN": 455.84, "RPBE": 455.68, "PBEsol": 455.61}, "shifts": [{"from": "the substrate's own line", "eV": {"r²SCAN": 1.11, "RPBE": 0.92, "PBEsol": 0.85}, "initial-state_part_in_r²SCAN_eV": 0.28, "final-state_part_in_r²SCAN_eV": 0.83}], "in_r²SCAN": {"bader_charge_without_and_with_the_hole_e": [2.12, 1.79], "correction_for_the_hole's_images_already_included_eV": 0.0}}], "agreement_of_the_functionals": {"shifts_whose_sign_they_agree_on": 3, "shifts_whose_sign_they_disagree_on": 0, "their_mean_span": "0.19 eV, or 3% of the shifts' mean size"}, "clean_face's_top_atoms'_binding_energies_in_r²SCAN_eV": ["Ti bonded to 6 N, 1.1 Å deep: 454.92", "Ti bonded to 6 N, 3.5 Å deep: 454.71"], "structure": {"about": "In Å, with z along the outward normal. The atoms with lines are numbered, and the rest of the species and the slab's nearest atoms follow.", "cell_ang": [[10.347, 0.0, 0.0], [-5.174, 8.961, 0.0], [0.0, 0.0, 23.0]], "atoms": ["O1 0.00 0.00 0.00", "O2 0.84 -1.15 0.28", "Ti3 0.08 -1.14 -1.58", "O -0.02 -2.28 0.00", "N 1.84 -1.15 -2.38", "N -0.96 0.39 -2.42", "N -0.96 -2.68 -2.43", "H -1.24 -3.25 -1.62", "H -1.24 0.95 -1.62", "H 2.49 -1.15 -1.60", "H 1.64 1.78 -1.54", "H 1.64 -4.09 -1.54", "Ti 2.51 -2.64 -3.66", "Ti 2.51 0.35 -3.66", "N 1.69 1.84 -2.56", "N 1.69 -4.14 -2.55", "H -3.47 -1.15 -1.55", "Ti -0.02 1.77 -3.64", "Ti -0.02 -4.06 -3.63"]}, "run_times": ["the ground state of a slab in VASP, in PBEsol and then RPBE and then r²SCAN (123 atoms): 3,606 s on 16 vCPUs (Intel Xeon).", "a core hole of a slab in VASP, in PBEsol and then RPBE and then r²SCAN, 3 runs (123 atoms): 4,113 to 5,618 s each on 16 vCPUs (AMD EPYC, Intel Xeon)."]}